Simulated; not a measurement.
{"formula": "Rb10Au4Se", "space_group": "R-3m", "property": "Bader charges", "method": {"name": "r²SCAN, with Bader's analysis of the density", "program": "our DFT code", "known_error": "In our tests on over 100 crystals, our DFT code's and VASP's mean charges of an element differed by 0.01 e in the median, and by about 0.3 e at most, in perchlorates, where our DFT code's match a calculation with all the electrons."}, "notes": ["Sites are numbered by element in the order of the structure's list, and are given only where an element's atoms differ by 0.05 e or more.", "A Bader charge is not an oxidation state: in a salt it's usually smaller, and in an alloy it also counts how the atoms share the space.", "Our own script averages the atoms' charges, and gives any maximum of the density on a bond between two like atoms of a non-metal or metalloid to those atoms.", "Electrons between the atoms, as in an electride, count as an atom's unless the density has a maximum there.", "The values leave out spin–orbit coupling.", "The remaining notes are on the crystal's structure and ground state.", "r²SCAN can give a metal moments that are too large, or that the real one lacks, and can choose the wrong order."], "caution": "The crystal's structure or ground state is in some doubt; see the notes after the results.", "structure": {"cell": {"a": 5.794, "c": 72.429}, "sites": [["Rb", "6c", 0, 0, 0.0478], ["Rb", "6c", 0, 0, 0.1501], ["Rb", "6c", 0, 0, 0.25], ["Rb", "6c", 0, 0, 0.3481], ["Rb", "6c", 0, 0, 0.4494], ["Au", "6c", 0, 0, 0.2002], ["Au", "6c", 0, 0, 0.3977], ["Se", "3a", 0, 0, 0]], "relaxed_in": "r²SCAN", "starting_structure": "a calculated one from the Alexandria database"}, "values": {"mean_charges_e": {"Rb": 0.68, "Au": -1.28, "Se": -1.56}, "charges_of_unlike_sites_e": {"Rb1": 0.7, "Rb2": 0.66, "Rb3": 0.63, "Rb4": 0.75, "Rb5": 0.66}, "mean_basin_volumes_Å3": {"Rb": 36.3, "Au": 65.4, "Se": 57.8}, "electrons_outside_the_atoms_per_formula_unit": 0.12}, "ground_state": {"method": "r²SCAN", "program": "our DFT code", "energy_above_hull_meV_per_atom": 45, "magnetic_order": "ferromagnetic", "kind_of_order_is_decided_in_this_method": false}, "notes_on_the_results": {"notes": ["The density has maxima away from the nuclei, whose 0.12 electrons per formula unit belong to no atom.", "The basins leave out 3% of the cell, where the density is under 0.001 electrons per bohr³ or belongs to no atom.", "The remaining notes are on the crystal's structure and ground state.", "The magnetic order is undecided, since the lowest states are too close to rank with confidence."]}, "run_times": {"this_property": ["Our DFT code, r²SCAN single point with Bader charges (15 atoms, 169 k-points, spin-polarised): 96 s on 16 vCPUs (Intel Xeon)."]}}